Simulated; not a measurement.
{"formula": "La2Cu2Ga3", "space_group": "Cmcm", "property": "plasma frequency and Fermi velocity", "method": {"name": "r²SCAN", "program": "The DFT code and BoltzTraP2 26.3.1", "known_error": "In our tests on 28 metals, its plasma frequencies missed the measured ones by 13% in the median and were mostly too high, most of all in the magnets Fe and FeSn, at 1.7 and 2.6 times the measured."}, "notes": ["BoltzTraP2 interpolated the bands from 864 irreducible k-points. The sums over the Fermi surface are at 300 K, without spin–orbit coupling. The plasma frequency is Drude's, unscreened. All electrons are taken to have one mean free path λ, which isn't calculated. Correlations that make electrons heavier are left out."], "values": {"plasma_frequency_eV": 2.67, "rms_fermi_velocity_1e5_m_per_s": 2.68, "resistivity_times_mean_free_path_1e-16_ohm_m2": 20.8, "lowest_plasma_frequency_eV": 2.5, "highest_plasma_frequency_eV": 2.78, "resistivity_times_mean_free_path_along_best_axis_1e-16_ohm_m2": 20.1, "resistivity_times_mean_free_path_along_worst_axis_1e-16_ohm_m2": 21.7}, "structure": {"cell": {"a": 4.441, "b": 18.802, "c": 7.032}, "sites": [["La", "4c", 0, 0.0588, 0.25], ["La", "4c", 0, 0.8369, 0.25], ["Cu", "8f", 0, 0.3157, 0.5703], ["Ga", "4c", 0, 0.2244, 0.25], ["Ga", "8f", 0, 0.44, 0.0739]], "relaxed_in": "r²SCAN", "starting_structure": "a calculated one from the Alexandria database"}, "ground_state": {"method": "r²SCAN", "program": "dft", "energy_above_hull_meV_per_atom": 86, "magnetic_order": "none"}, "notes_on_the_results": {"notes": ["The plasma frequency is 2.78 eV along a, 2.72 along c and 2.50 along b, with a root mean square of 2.67. On their own k-mesh, these sums have 0.80 states per eV and atom at the Fermi level.", "The resistivity times λ is 20.1 × 10⁻¹⁶ Ω m² along c, 20.6 along a and 21.7 along b, with a harmonic mean of 20.8."]}, "run_times": {"this_property": ["r²SCAN single point with band energies, 7 runs (14 atoms, 162 k-points): from 22 s (bands at 62 k-points) to 2.9 min (bands at 864 k-points) on 16 vCPUs, summing to 7.4 min.", "BoltzTraP2, band interpolation and Boltzmann transport, 4 runs (14 atoms, 8 bands): from 3 s (62 irreducible k-points) to 6 s (864 irreducible k-points) on 4 vCPUs (AMD EPYC), summing to 17 s.", "Together these used 2.0 vCPU-hours."]}}